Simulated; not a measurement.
{"formula": "MgAgP", "space_group": "F-43m", "property": "piezoelectric response", "method": {"name": "r²SCAN, from the Berry phases and stresses of strained cells, the Born charges and the vibrations at Γ, at 0 K", "program": "dft", "known_error": "In our tests of r²SCAN on three crystals like wurtzite, d₃₃ was 2 to 20% from the measured one, and a soft crystal's coefficients, or those whose electrons' and atoms' parts largely cancel, can be much further off."}, "notes": ["The coefficients are the independent ones of one domain, in Voigt's notation, with x along a and y in the plane of a and b. e is for a held strain, and d for a free crystal. Both change sign in the inverted crystal."], "caution": "The crystal's structure or ground state is in some doubt; see the notes after the results.", "structure": {"cell": {"a": 6.103}, "sites": [["Mg", "4a", 0, 0, 0], ["Ag", "4b", 0.5, 0.5, 0.5], ["P", "4c", 0.25, 0.25, 0.25]], "relaxed_in": "r²SCAN", "starting_structure": "a calculated one from the Alexandria database"}, "values": {"largest_longitudinal_e_C_per_m2": 0.25, "largest_longitudinal_d_pC_per_N": 3.3, "largest_shear_d_pC_per_N": 5.7, "size_of_hydrostatic_d_pC_per_N": 0.0, "largest_longitudinal_g_mV_m_per_N": 18.2, "largest_thickness_coupling_k2_percent": 0.3, "largest_shear_thickness_coupling_k2_percent": 0.7, "largest_clamped_film_e31f_C_per_m2": 0.24, "largest_harvesting_figure_GPa": 0.31, "e_C_per_m2": {"e14": -0.21}, "d_pC_per_N": {"d14": -5.7}, "elastic_constants_GPa": {"C11": 116, "C12": 54.8, "C44": 37.3}}, "ground_state": {"method": "r²SCAN", "program": "dft", "energy_above_hull_meV_per_atom": 73, "magnetic_order": "none"}, "notes_on_the_results": {"notes": ["The longitudinal e is largest in size along [111], at −0.25 C/m². Of that, +0.01 comes from the electrons with the atoms held, and −0.26 from the atoms' shifts, to which the vibration at 124 cm⁻¹ (39% P, 34% Ag and 27% Mg, by kinetic energy) gives −0.60.", "A plate's most nearly longitudinal thickness vibration has a coupling k² of up to 0.3%, with the plate's normal along [111]. Along it, the static permittivity with the cell held is 20.3, and the stiffness against stretching is 125 GPa. A shear thickness vibration's k² is up to 0.7%, with the normal along [110]. Its motion is along (x, y, z) = (0.00, 0.00, 1.00), with an e of 0.21 C/m² in size and a stiffness at zero field of 37.3 GPa. The static permittivity along that normal is 20.3.", "In a film that its substrate holds in the plane, the transverse coefficient e₃₁,f, which is the charge on its faces for a stretch in the plane, is up to 0.24 C/m² in size, with the film's normal along (x, y, z) = (0.48, 0.48, 0.73). With that normal, e₃₁,f is +0.24 C/m² for a stretch along (x, y, z) = (0.71, −0.71, 0.00), against +0.15 for one across that. Of the +0.24, 0.00 comes from the electrons with the atoms held, and +0.24 from the atoms' shifts, to which the vibration at 124 cm⁻¹ (39% P, 34% Ag and 27% Mg, by kinetic energy) gives +0.57. The harvesting figure e₃₁,f²/ε is up to 0.31 GPa, with the normal along (x, y, z) = (0.48, 0.48, 0.73), where the film's relative permittivity is 20.3.", "In size, the largest longitudinal d is 3.3 pC/N, along [111]. The largest voltage coefficient g of a plate with electrodes on its faces, which is d over the free crystal's permittivity, both along its normal, is 18.2 mV m/N, along [111]. The largest shear coefficient of any cut is 5.7 pC/N in size, with the field along [001], and the shear in the plane normal to the field. The crystal isn't polar, so an equal pressure on all sides gives no polarisation.", "The remaining notes are on the crystal's structure and ground state.", "In r²SCAN, a gap as narrow as this crystal's is often half the real one, or less."]}, "run_times": {"this_property": ["r²SCAN DFPT Γ-point phonons, permittivity and Born charges with their ground state (3 atoms, 9×9×9 k-mesh, further k-points of its own for the field's response): 29 s on 4 vCPUs (Intel Xeon).", "r²SCAN single point with Berry-phase polarisation, 3 runs (3 atoms, 11×11×11 k-mesh): 8 to 20 s each on 4 vCPUs (Intel Xeon), summing to 48 s.", "Together these used 5.1 vCPU-minutes."]}}